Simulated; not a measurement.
{"material": "amorphous SiO₂/largely crystalline HfO₂ with an oxide layer of 50% La and 50% Tm", "family": "dipole layers between amorphous silica and largely crystalline hafnia", "design": {"dopant": "La", "codopant": "Tm", "share": 50}, "added_cations_1e14_per_cm2": {"La": 3.63, "Tm": 3.63}, "method": "Learned potentials made this structure. NEP89 quenched the two films, and PET-MAD relaxed them, and then, with every mass set to 25 u, melted the middle of the stack at 5000 K, held it at 3200 K for 4.5 ps, cooled it to 1400 K in 9 ps and then to 100 K, and relaxed it. r²SCAN in our DFT code at 500 eV (PAW, Γ point, dipole correction) then relaxed it for up to 12 steps, towards 0.12 eV/Å. Atoms tagged 0 stayed where the potentials put them, and those tagged 2 moved as one body. The undoped stacks' and crystalline oxides' values were calculated beforehand in our DFT code, with the same PAW files. A threshold shift is the vacuum step of a blank, which is the same stack with a layer of HfO₂, less this stack's. The learned potential is poor for open 4f shells, so it melted Lu in place of Tm, and only the DFT relaxation tells the two apart. There Tm is trivalent, with its 4f electrons held in the core, so their levels are left out of the gap.", "check_against_measurements": "This method missed its check: for six elements, differences between mean shifts were 0.32 V off, where 0.25 was allowed and predicting no change gives 0.44. That supports a large change's direction, and not its size. The other quantities are unchecked. No measured shift was compared for Tm.", "limits": "There is no silicon channel, gate metal or fixed charge, and the layer was put at the interface by hand. The potentials have no explicit long-range electrostatics. PET-MAD's energies favour large dipoles more than r²SCAN's do, so it probably exaggerates differences between layers. The slab's free faces can set its gap. The melt's height is fixed by an assumed volume for each oxide, which the added thickness mostly repeats.", "note": "This is one small glass. Its step scatters from glass to glass by 0.6 to 1.2 V, depending on the layer, so only the mean of many is a prediction. A state's shares are as our DFT code divides it among the atoms, and another division would give other shares.", "caution": "Some of these results are doubtful; see the notes after them.", "zero_of_the_shifts": "The blank only adds HfO₂ to HfO₂, which should shift nothing, yet its vacuum step lies 0.26 ± 0.05 V from that of the stack with no layer, for an unknown cause. So the zero of these shifts is unsure by about that much, and those from the blank were mostly more negative than the measured ones.", "threshold_shift_of_all_cells_V": {"mean": -0.441, "standard_error": 0.075, "cells": 128, "mean_from_the_stack_with_no_layer": -0.177}, "r2SCAN": {"vacuum_step_hafnia_less_silica_eV": -0.308, "slab_gap_eV": 3.939, "highest_filled_state_shares": {"Si": 0.0, "O": 0.95, "Hf": 0.04, "La": 0.0, "Tm": 0.0}, "lowest_empty_state_shares": {"Si": 0.02, "O": 0.26, "Hf": 0.05, "La": 0.65, "Tm": 0.01}, "threshold_shift_V": -1.667, "largest_force_left_eV_per_angstrom": 0.105, "dopants": {"La": {"effective_coordination_number": 5.75, "oxygen_bond_angstrom": 2.448, "share_of_its_oxygens_on_Si": 0.45, "share_of_its_oxygens_on_Hf": 0.55}, "Tm": {"effective_coordination_number": 4.93, "oxygen_bond_angstrom": 2.166, "share_of_its_oxygens_on_Si": 0.61, "share_of_its_oxygens_on_Hf": 0.5}}, "Si_O_Si_bridges": 41, "oxygens_on_one_Si": 15, "O_O_bonds": 0}, "structure_from_the_learned_potentials": {"cell_angstrom": [10.5, 10.5, 29.0], "elements": "Si Si O O O Si O Si Si O O Si O O Si O O O O O O Si O O Si Si Si Si O O O Si O O O O Si O Si O O O O O Si O O O Si O O Si O Si O O Si O O O Si O Si O O O O O Si O Si O O O O Hf O Hf O Hf O O Hf O Hf Hf O O Hf O O O Hf O Hf O Hf O O O Hf O Hf O Hf Hf O Hf O O O O O O O O O O O O Hf O O O O Hf Hf O O Hf O O O Hf Hf Hf O Hf O O Hf O O O O O La Tm O O O O La O La O Tm Tm La O Tm O O O", "tags": "01101100010001111011011010111101100111011111110010010011101000001100010021211111222212222112121221111122111221211121212122121212122221222111221111111111111111111111", "positions_angstrom": [[5.265, 9.789, 6.086], [7.582, 5.731, 9.141], [2.74, 3.837, 12.187], [4.364, 3.748, 6.491], [8.6, 5.11, 10.261], [3.569, 2.574, 12.753], [2.082, 4.79, 7.141], [4.171, 7.804, 8.099], [0.012, 1.104, 6.813], [5.108, 7.096, 12.137], [4.382, 6.175, 7.818], [0.307, 8.926, 5.821], [2.952, 1.602, 7.296], [8.646, 0.26, 11.168], [8.368, 9.112, 11.075], [7.6, 2.539, 12.267], [6.591, 7.36, 14.338], [5.263, 8.869, 7.463], [9.756, 2.761, 10.793], [1.732, 6.048, 13.38], [6.665, 4.502, 8.611], [5.654, 7.738, 10.712], [1.791, 2.93, 9.044], [0.81, 10.486, 5.924], [9.474, 8.228, 14.084], [8.231, 9.89, 6.058], [1.393, 4.734, 12.556], [4.207, 10.141, 16.17], [5.123, 2.998, 13.237], [3.189, 9.321, 11.892], [0.596, 0.721, 8.311], [5.708, 6.34, 13.465], [3.829, 1.418, 11.688], [3.448, 6.298, 5.45], [4.139, 8.991, 5.16], [8.719, 9.254, 15.105], [2.733, 0.222, 11.291], [7.516, 2.134, 9.661], [2.056, 1.378, 8.629], [0.433, 3.841, 13.524], [9.051, 8.408, 9.73], [7.178, 1.155, 15.231], [6.587, 6.658, 9.981], [5.632, 3.934, 16.387], [10.009, 4.298, 10.208], [2.71, 9.58, 16.041], [1.498, 8.148, 5.03], [10.365, 4.466, 8.617], [8.407, 1.852, 10.97], [6.758, 9.815, 5.399], [2.825, 8.132, 7.241], [6.293, 3.156, 9.389], [8.307, 6.558, 7.91], [2.994, 7.885, 5.633], [4.397, 8.003, 9.704], [2.773, 0.375, 9.65], [6.354, 3.592, 12.301], [8.932, 0.849, 6.45], [8.835, 8.472, 12.511], [9.318, 9.075, 5.132], [3.603, 5.219, 6.711], [0.397, 2.699, 6.702], [4.455, 2.186, 7.097], [5.073, 0.924, 6.26], [5.719, 3.671, 10.828], [0.632, 4.984, 11.13], [5.297, 2.321, 8.496], [10.45, 8.149, 7.239], [1.056, 3.74, 7.811], [6.706, 8.961, 11.039], [9.045, 8.014, 8.069], [8.076, 9.159, 7.491], [2.127, 5.658, 23.91], [5.476, 9.129, 16.532], [9.122, 5.658, 23.907], [9.165, 8.435, 18.615], [5.422, 1.695, 19.602], [3.842, 5.743, 19.777], [2.378, 6.768, 16.16], [7.367, 0.638, 19.786], [9.116, 2.848, 23.966], [2.121, 0.407, 23.916], [0.374, 1.699, 23.544], [0.378, 0.446, 21.961], [9.135, 3.309, 18.733], [9.129, 9.537, 22.447], [9.127, 0.409, 23.918], [0.373, 3.172, 22.158], [3.875, 6.948, 23.542], [9.103, 1.811, 20.145], [5.665, 7.039, 20.064], [5.624, 8.098, 23.97], [7.408, 5.978, 19.9], [5.62, 0.407, 23.903], [3.859, 5.379, 16.42], [7.382, 0.44, 21.96], [2.125, 4.285, 22.439], [9.123, 4.564, 20.333], [3.921, 4.268, 18.311], [0.32, 9.633, 18.292], [5.736, 3.352, 18.51], [2.032, 9.833, 20.402], [9.12, 4.283, 22.441], [7.36, 5.694, 21.96], [0.511, 5.795, 19.712], [3.734, 0.37, 19.84], [7.488, 2.019, 18.085], [5.618, 4.287, 22.443], [2.127, 2.85, 23.967], [0.277, 4.404, 18.259], [2.125, 8.1, 23.968], [3.847, 9.406, 18.474], [2.171, 1.515, 19.175], [5.692, 9.759, 20.269], [7.379, 8.418, 22.158], [10.184, 1.671, 17.916], [5.62, 5.656, 23.921], [9.13, 9.766, 20.271], [3.862, 0.438, 21.955], [0.016, 7.057, 17.82], [5.625, 9.529, 22.439], [5.617, 2.848, 23.967], [9.176, 7.057, 20.056], [3.876, 8.414, 22.15], [7.461, 7.202, 18.029], [3.87, 1.698, 23.536], [8.829, 1.644, 16.263], [3.872, 3.162, 22.142], [5.693, 4.476, 20.242], [7.374, 6.947, 23.544], [0.378, 8.418, 22.148], [0.379, 5.695, 21.955], [7.367, 3.168, 22.148], [0.356, 0.534, 19.777], [0.377, 6.951, 23.538], [2.126, 9.536, 22.441], [3.879, 5.691, 21.959], [5.695, 8.442, 18.56], [0.015, 1.32, 15.319], [4.562, 6.714, 17.826], [7.37, 1.701, 23.538], [9.13, 8.098, 23.97], [2.226, 6.943, 19.416], [8.901, 3.612, 16.285], [7.442, 4.596, 18.37], [4.748, 0.002, 14.631], [0.541, 5.451, 15.664], [5.303, 2.094, 15.231], [0.538, 8.543, 14.043], [4.569, 5.862, 14.517], [9.227, 6.7, 14.72], [2.138, 4.643, 20.373], [2.678, 8.162, 13.783], [1.296, 0.675, 11.856], [7.504, 5.693, 16.134], [2.858, 2.05, 14.116], [6.687, 9.479, 14.791], [1.982, 8.28, 17.735], [1.859, 2.042, 16.933], [4.235, 1.159, 16.864], [0.798, 1.785, 13.484], [7.46, 9.715, 18.342], [2.417, 4.062, 16.042], [6.638, 5.026, 13.019]]}, "structure_after_r2SCAN": {"cell_angstrom": [10.5, 10.5, 29.0], "elements": "Si Si O O O Si O Si Si O O Si O O Si O O O O O O Si O O Si Si Si Si O O O Si O O O O Si O Si O O O O O Si O O O Si O O Si O Si O O Si O O O Si O Si O O O O O Si O Si O O O O Hf O Hf O Hf O O Hf O Hf Hf O O Hf O O O Hf O Hf O Hf O O O Hf O Hf O Hf Hf O Hf O O O O O O O O O O O O Hf O O O O Hf Hf O O Hf O O O Hf Hf Hf O Hf O O Hf O O O O O La Tm O O O O La O La O Tm Tm La O Tm O O O", "tags": "01101100010001111011011010111101100111011111110010010011101000001100010021211111222212222112121221111122111221211121212122121212122221222111221111111111111111111111", "positions_angstrom": [[5.265, 9.789, 6.086], [7.566, 5.742, 9.128], [2.754, 3.882, 11.985], [4.364, 3.748, 6.491], [8.581, 5.122, 10.256], [3.559, 2.618, 12.589], [2.082, 4.79, 7.141], [4.171, 7.804, 8.099], [0.012, 1.104, 6.813], [5.161, 7.13, 12.044], [4.382, 6.175, 7.818], [0.307, 8.926, 5.821], [2.952, 1.602, 7.296], [8.701, 0.322, 11.1], [8.396, 9.174, 11.039], [7.577, 2.54, 12.19], [6.788, 7.328, 14.129], [5.263, 8.869, 7.463], [9.8, 2.82, 10.858], [1.922, 6.186, 13.17], [6.665, 4.502, 8.611], [5.672, 7.818, 10.651], [1.783, 2.925, 9.048], [0.81, 10.486, 5.924], [9.614, 8.337, 14.046], [8.231, 9.89, 6.058], [1.491, 4.872, 12.418], [4.401, 10.076, 16.163], [5.087, 3.075, 13.141], [3.471, 9.401, 11.792], [0.596, 0.721, 8.311], [5.828, 6.358, 13.311], [3.928, 1.506, 11.503], [3.448, 6.298, 5.45], [4.139, 8.991, 5.16], [8.841, 9.318, 15.119], [2.914, 0.235, 11.148], [7.592, 2.195, 9.582], [2.056, 1.378, 8.629], [0.525, 4.004, 13.393], [9.079, 8.43, 9.722], [7.338, 1.135, 14.822], [6.596, 6.733, 9.907], [5.814, 3.915, 16.079], [10.016, 4.368, 10.205], [2.838, 9.678, 15.858], [1.498, 8.148, 5.03], [10.365, 4.466, 8.617], [8.426, 1.9, 10.917], [6.758, 9.815, 5.399], [2.825, 8.132, 7.241], [6.307, 3.153, 9.354], [8.307, 6.558, 7.91], [2.994, 7.885, 5.633], [4.383, 8.033, 9.683], [2.9, 0.338, 9.508], [6.345, 3.607, 12.219], [8.932, 0.849, 6.45], [8.798, 8.64, 12.533], [9.318, 9.075, 5.132], [3.603, 5.219, 6.711], [0.397, 2.699, 6.702], [4.455, 2.186, 7.097], [5.073, 0.924, 6.26], [5.702, 3.67, 10.761], [0.662, 5.114, 11.024], [5.297, 2.321, 8.496], [10.45, 8.149, 7.239], [1.056, 3.74, 7.811], [6.733, 9.038, 10.977], [9.045, 8.014, 8.069], [8.076, 9.159, 7.491], [2.349, 5.595, 23.525], [5.7, 9.01, 16.22], [9.345, 5.595, 23.521], [9.365, 8.382, 18.26], [5.656, 1.668, 19.355], [4.054, 5.702, 19.449], [2.563, 6.765, 15.936], [7.579, 0.582, 19.433], [9.338, 2.786, 23.581], [2.344, 0.345, 23.531], [0.596, 1.637, 23.159], [0.6, 0.383, 21.575], [9.338, 3.248, 18.319], [9.352, 9.474, 22.061], [9.35, 0.346, 23.533], [0.595, 3.109, 21.773], [4.097, 6.885, 23.157], [9.326, 1.757, 19.748], [5.912, 6.988, 19.749], [5.846, 8.035, 23.584], [7.634, 5.909, 19.541], [5.842, 0.344, 23.517], [4.016, 5.328, 16.174], [7.605, 0.378, 21.575], [2.348, 4.222, 22.054], [9.35, 4.495, 19.941], [4.139, 4.226, 18.01], [0.501, 9.588, 17.919], [5.926, 3.284, 18.192], [2.294, 9.765, 19.975], [9.342, 4.22, 22.055], [7.583, 5.631, 21.575], [0.713, 5.73, 19.37], [3.948, 0.402, 19.449], [7.648, 1.927, 17.732], [5.84, 4.225, 22.058], [2.349, 2.787, 23.582], [0.46, 4.363, 17.866], [2.347, 8.037, 23.583], [4.138, 9.498, 17.961], [2.351, 1.458, 18.756], [5.868, 9.698, 19.886], [7.601, 8.355, 21.772], [10.378, 1.578, 17.512], [5.842, 5.593, 23.536], [9.351, 9.71, 19.9], [4.085, 0.376, 21.57], [0.267, 7.002, 17.549], [5.848, 9.466, 22.054], [5.84, 2.785, 23.582], [9.374, 7.013, 19.715], [4.098, 8.352, 21.764], [7.664, 7.122, 17.688], [4.092, 1.636, 23.151], [8.975, 1.482, 15.924], [4.094, 3.099, 21.756], [5.915, 4.422, 19.892], [7.596, 6.884, 23.159], [0.6, 8.355, 21.762], [0.601, 5.632, 21.57], [7.59, 3.105, 21.762], [0.57, 0.492, 19.386], [0.6, 6.889, 23.153], [2.349, 9.473, 22.056], [4.101, 5.628, 21.573], [5.943, 8.36, 18.238], [0.091, 1.293, 14.852], [4.704, 6.704, 17.575], [7.592, 1.639, 23.153], [9.352, 8.035, 23.585], [2.432, 6.911, 19.174], [9.05, 3.486, 15.982], [7.633, 4.513, 18.021], [4.873, -0.027, 14.534], [0.714, 5.434, 15.528], [5.472, 2.017, 15.018], [0.637, 8.738, 13.849], [4.697, 5.877, 14.329], [9.428, 6.792, 14.586], [2.339, 4.565, 19.99], [2.799, 8.298, 13.694], [1.427, 0.627, 11.599], [7.67, 5.574, 15.812], [2.752, 2.012, 13.84], [6.83, 9.476, 14.443], [2.184, 8.255, 17.52], [2.001, 1.851, 16.408], [4.483, 1.181, 16.73], [0.676, 1.909, 13.001], [7.67, 9.654, 18.005], [2.606, 4.01, 15.768], [6.741, 5.033, 12.866]]}, "notes_on_the_results": {"known_limit": "Where our DFT code holds a lanthanide's 4f shell in the core, it uses pslibrary's PAW files with an added f projector. That projector was set by agreement with VASP, so a repeat in VASP isn't wholly independent. "}, "run_times": ["melt and quench of 2 cells with the learned potential PET-MAD, 64 runs (164 atoms): 2,121 to 5,505 s each on 4 vCPUs (AMD EPYC, Intel Xeon).", "r²SCAN relaxation in our DFT code, 128 runs (164 atoms): 119 to 1,366 s each on 16 vCPUs (AMD EPYC, Intel Xeon).", "HSE06 single point in our DFT code, 4 runs (164 atoms): 464 to 1,400 s each on 16 vCPUs (AMD EPYC, Intel Xeon)."]}